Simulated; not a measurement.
{"formula": "ScMn2Ni9", "space_group": "P4/mmm", "property": "optical response and colour of a metal", "method": {"name": "r²SCAN", "program": "dft", "known_error": "In our tests on 21 metals, its reflectance near 633 nm missed the measured one by 4 percentage points in the median, but by 19 to 28 in copper, TiN and AuAl₂, and in an earlier test by 38 in VN."}, "notes": ["The spectrum is that of independent particles, without local fields or spin–orbit coupling. The free electrons' damping isn't calculated, but taken as 0.1 eV. The transitions between bands are smeared by 0.1 eV, and their lifetimes, which would smooth peaks and dips, are left out.", "A reflectance is a flat surface's at normal incidence, and the colour is that of its mirror reflection in daylight. They and ε are means over polarisations. The film is free-standing and has that mean ε, and the sunlight is AM1.5G. The sphere is far smaller than the wavelength, and a value for a range is a mean over photon energy. The dip is the lowest clear local minimum from 390 to 750 nm, and its place is only rough.", "These are the figures of the magnetic order that is given, and can change much with that order. The plasma energy and colour can be far off if the moments are false.", "The lowest plasmon is taken as the first energy at which ε₁ rises through zero with an ε₂ under 2, or under 5 if that zero is sharp. The strongest peak of energy loss can lie far higher. Over 8 eV ε₁ often grazes zero, so the plasmon can be many eV wide, and another zero could have counted. Its energy hasn't been tested against measurement.", "The remaining notes are on the crystal's structure and ground state.", "r²SCAN can give a metal moments that are too large, or that the real one lacks, and can choose the wrong order."], "values": {"unscreened_plasma_energy_of_free_electrons_eV": 4.05, "least_unscreened_plasma_energy_over_polarisations_eV": 3.57, "polarisation_of_plasmon_and_onset": "across c", "lowest_plasmon_eV": 11.68, "interband_onset_eV": null, "reflectance_percent": {"450 nm": 57, "550 nm": 62, "633 nm": 57, "650 nm": 55}, "permittivity_at_633_nm": {"ε1": 9.3, "ε2": 30}, "dip_in_reflectance": {"wavelength_nm": 720, "reflectance_percent": 50}, "interband_ε2": {"0.5 eV": 55, "0.75 eV": 44, "1 eV": 41, "1.25 eV": 33, "1.5 eV": 21, "2 eV": 32, "3 eV": 20, "5 eV": 8.3}, "colour_CIELAB": {"L*": 82, "a*": -3, "b*": 3, "C*": 4}, "sunlight_absorbed_by_an_opaque_piece_percent": 39, "daylight_through_a_10_nm_film_percent": 14, "width_of_hyperbolic_range_eV": 0.0, "absorption_of_a_small_sphere_in_water_um2_per_um3": {"400 to 700 nm": 11, "700 to 1350 nm": 5.2}, "mean_interband_ε2_from_800_to_2500_nm": 37}, "structure": {"cell": {"a": 3.595, "c": 10.758}, "sites": [["Sc", "1a", 0, 0, 0], ["Mn", "2g", 0, 0, 0.3386], ["Ni", "1c", 0.5, 0.5, 0], ["Ni", "2e", 0, 0.5, 0.5], ["Ni", "2h", 0.5, 0.5, 0.3367], ["Ni", "4i", 0, 0.5, 0.1763]], "relaxed_in": "r²SCAN", "starting_structure": "a calculated one from the Alexandria database"}, "ground_state": {"method": "r²SCAN", "program": "dft", "energy_above_hull_meV_per_atom": 30, "magnetic_order": "ferromagnetic"}, "notes_on_the_results": {"notes": ["The free electrons' plasma energy is 4.05 eV (4.3 across c and 3.6 along c). The plasmon is given for light polarised across c, where the crystal conducts best. That polarisation's ε₁ first rises through zero at 1.59 eV, but with an ε₂ of 19 that is too damped to count as a plasmon. The lowest zero that is sharp, or has little loss, is the plasmon at 11.68 eV.", "Up to 8 eV, the mean ε₂ of the transitions between bands has a local peak of 33 at 2.1 eV. For light polarised across c, the ε₂ of the transitions between bands is already over 1 at 0.3 eV, the lowest energy that is looked at, so no onset is given. A clear window, in which it stays under 1 just above the plasmon, is looked for only where the plasmon lies under 5 eV.", "Between 0.5 and 5 eV, a small sphere of it in water absorbs with its most prominent peak at 1.60 eV, where its cross-section for each volume is 8.3 μm² per μm³ and ε is 0.31 + 19i for the polarisation that absorbs most. By 5 eV that cross-section has risen further, to 65. The sphere's plasmon needs ε₁ near −3.5 and a small ε₂.", "From 1.53 eV to 1.59 eV, ε₁ is negative for one polarisation and positive for another. But to count as hyperbolic it has to be larger in size than ε₂ in both, and no such range is 0.05 eV wide. Within that stretch it comes nearest at 1.56 eV, where ε is −1.6 + 19i across c and 1.7 + 21i along c."]}, "run_times": {"this_property": ["r²SCAN single point with independent-particle optics (12 atoms, 784 k-points, 196-point k-mesh for the optics, 215 bands, k·p interpolation between the k-points, spin-polarised): 92 s on 16 vCPUs (AMD EPYC)."]}}